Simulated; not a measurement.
{"formula": "TlLa3O6", "space_group": "Cmc2_1", "property": "relaxed structure and formation energy", "method": {"name": "r²SCAN", "program": "dft", "known_error": "On oxides and halides in our tests, it missed measured formation enthalpies by 0.07 eV per atom and volumes by 1% on average. Its competing phases and elements may have used any of our builds. Put on one zero, their energies agreed within 0.13 meV per atom in nine of ten, but about one magnetic run in fifty ended in another state."}, "notes": ["A learned potential took the relaxation's first steps, and DFT finished it. No distortion of lower symmetry was looked for, except any that an order of spins or orbitals brings, so the crystal may be unstable against one.", "The values with spin–orbit coupling rest on a further run, with no atom moved. All the others leave it out.", "The hull is built from a list of measured and predicted phases of these elements, in the same method. Most of those were relaxed by a learned potential and then loosely by DFT, which in a few left the potential's cell as it was.", "Without spin–orbit coupling, which lowers free atoms of Tl, Pb, Bi and Po, the cohesive energy is too high.", "A label such as La1 counts that element's sites, in the structure's order.", "Our list of phases has no other structure of this formula, so none was compared.", "The gap in r²SCAN is typically 20 to 30% too narrow, by our tests."], "values": {"formation_energy_eV_per_atom": -2.979, "energy_above_hull_meV_per_atom": 0, "cohesive_energy_eV_per_atom": 6.07, "band_gap_eV": 2.17, "gap_is_direct": false, "least_direct_gap_eV": 2.28, "density_g_per_cm3": 7.15, "volume_Å3_per_atom": 16.66, "magnetic_order": "none", "formation_energy_with_spin_orbit_eV_per_atom": -2.975, "band_gap_with_spin_orbit_eV": 2.15, "least_direct_gap_with_spin_orbit_eV": 2.28, "dimensions_of_bonding": 3, "is_polar": true, "nearest_neighbours_Å": {"Tl–O": 2.09, "La–O": 2.37}, "neighbours": {"Tl": "4 O (1 at 2.09, 1 at 2.16 and 2 at 2.20 Å) [TlO₄, with angles of 88, 96, 115 and 136°]", "La1": "7 O at 2.45 to 2.59 Å", "La2": "7 O at 2.37 to 2.77 Å", "O1": "1 Tl at 2.16 Å and 4 La (2 at 2.71 and 2 at 2.77 Å)", "O2 and O4": "1 Tl at 2.09 to 2.20 Å and 3 La at 2.41 to 2.59 Å", "O3": "4 La at 2.37 to 2.46 Å"}, "shortest_distances_of_other_pairs_Å": {"Tl–La": 3.51, "La–La": 3.76}, "lowest_mixture_of_other_formulas": [{"formula": "La2O3", "space_group": "P-3m1", "share_of_atoms": 0.5, "formation_energy_eV_per_atom": -3.683, "structure_is_from": "the Materials Project"}, {"formula": "TlLaO3", "space_group": "P6_3/mmc", "share_of_atoms": 0.5, "formation_energy_eV_per_atom": -2.269, "structure_is_from": "our own calculations"}], "energy_above_that_mixture_meV_per_atom": -3}, "structure": {"cell": {"a": 9.492, "b": 11.925, "c": 5.889}, "sites": [["Tl", "4a", 0, 0.1786, 0], ["La", "4a", 0, 0.3975, 0.4349], ["La", "8b", 0.1982, 0.1077, 0.483], ["O", "4a", 0, 0.0258, 0.1968], ["O", "4a", 0, 0.2198, 0.6543], ["O", "8b", 0.1595, 0.4855, 0.7106], ["O", "8b", 0.1617, 0.2645, 0.2049]], "relaxed_in": "r²SCAN", "before_relaxation": {"source": "a calculated one from the Open Quantum Materials Database", "space_group": "Cmc2_1", "cell": {"a": 9.45, "b": 11.882, "c": 5.87}, "sites": [["Tl", "4a", 0, 0.1798, 0], ["La", "4a", 0, 0.3976, 0.4357], ["La", "8b", 0.198, 0.1074, 0.483], ["O", "4a", 0, 0.0244, 0.1991], ["O", "4a", 0, 0.2201, 0.6504], ["O", "8b", 0.1592, 0.4853, 0.7109], ["O", "8b", 0.1637, 0.2653, 0.2076]]}}, "notes_on_the_results": {"notes": ["Through its 4 O, Tl shares edges with 3 La, and corners with 7 La. Through its 7 O, La1 shares edges with 1 Tl and 8 La, and corners with 1 Tl and 2 La. Through its 7 O, La2 shares a face with 1 La, edges with 1 Tl and 5 La, and corners with 3 Tl and 5 La.", "The formation energy is relative to hcp Tl, double hcp La and O₂ molecules.", "The relaxed crystal is itself among the listed phases, one from OQMD.", "No moments survive from a start with parallel spins.", "The band gap is indirect, from a point near k = (0, 0.56, 0) to Γ. At their nearest, the two edges' k-points lie 0.29 Å⁻¹ apart. The least direct gap lies at Γ. Here k is in the reciprocal axes of the conventional cell."]}, "run_times": {"relaxation_and_ground_state": ["The learned potential PET-MAD, first guess at the structure, which DFT may not use (20 atoms): 17 s on 4 vCPUs (AMD EPYC).", "r²SCAN single point, 3 runs (20 atoms): from 12 s (24 k-points) to 39 s (120 k-points) on 4 vCPUs (Intel Xeon), summing to 77 s.", "r²SCAN relaxation (20 atoms, 32 k-points, 5 steps): 28 s on 4 vCPUs (AMD EPYC).", "r²SCAN single point with band energies, 2 runs (20 atoms, 32 k-points): 16 s (bands at 11 k-points) and 62 s (bands at 56 k-points) on 4 vCPUs.", "r²SCAN+SOC single point with band energies (20 atoms, 24 k-points, bands at 12 k-points): 2.0 min on 4 vCPUs (Intel Xeon Platinum 8375C).", "Together these used 21 vCPU-minutes."]}}